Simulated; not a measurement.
{"formula": "Cu3Ni3Te8", "space_group": "R-3m", "property": "band gap", "method": {"name": "HSE06, without phonons or spin–orbit coupling", "program": "dft", "known_error": "In our tests HSE06 left no gap in two magnets that are measured to have one of about 1 eV or more."}, "notes": ["The calculation keeps the crystal's symmetry, so it could miss a gap that needs orbitals or charges to order, or atoms to pair."], "caution": "Some of these results are doubtful; see the notes after them.", "structure": {"cell": {"a": 7.681, "c": 18.863}, "sites": [["Cu", "3a", 0, 0, 0], ["Cu", "6c", 0, 0, 0.3758], ["Ni", "9d", 0.5, 0, 0.5], ["Te", "6c", 0, 0, 0.2398], ["Te", "18h", 0.1549, 0.8451, 0.0893]], "relaxed_in": "r²SCAN", "starting_structure": "a calculated one from the Alexandria database"}, "values": {"band_gap_eV": 0.0, "sizes_of_the_largest_moments_within_atomic_spheres_μB": {"Ni": 0.94}}, "ground_state": {"method": "r²SCAN", "program": "dft", "energy_above_hull_meV_per_atom": 41, "band_gap_eV": 0.0, "band_gap_with_spin_orbit_eV": 0.0, "magnetic_order": "ferromagnetic", "kind_of_order_is_decided_in_this_method": false}, "notes_on_the_results": {"notes": ["Neither spin has a gap at the Fermi level in HSE06.", "HSE06's run for the gap ends with other moments than the ground state's: the net moment per formula unit goes from 1.46 to 2.59 μB.", "The remaining notes are on the crystal's structure and ground state.", "The magnetic order is undecided, since the lowest states are too close to rank with confidence. DFT often gives a metal weak moments that the real one lacks, so this one's may not be real."]}, "run_times": {"this_property": ["HSE06 single point with band energies (14 atoms, 4×4×4 k-mesh, bands at 3 k-points, spin-polarised): 2.2 min on 16 vCPUs (AMD EPYC).", "HSE06 single point with band energies (14 atoms, 4×4×4 k-mesh, bands at 3 k-points, spin-polarised): 69 s on 32 vCPUs (AMD EPYC).", "PBEsol+U single point, 6 runs (14 atoms, 2×2×2 k-mesh, spin-polarised): 10 to 46 s each on 4 vCPUs (Intel Xeon), summing to 2.4 min.", "PBEsol+U search for the lowest filling of the orbitals (14 atoms, 2×2×2 k-mesh, spin-polarised, light settings): 27 s on 4 vCPUs (Intel Xeon).", "Together these used 84 vCPU-minutes."]}}